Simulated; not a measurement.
{"formula": "Ba3Sn2", "space_group": "P4_32_12", "property": "phonon spectrum", "method": {"name": "harmonic phonons by finite displacements in r²SCAN", "program": "The DFT code for the forces and phonopy 4.13 for the interpolation, with our own scripts for the force constants and sums", "known_error": "In our tests of r²SCAN on insulators without moments, the highest optical frequency at Γ, without any longitudinal shift, was typically 1.3% from the measured one (91 crystals) and the entropy at 298 K 1.2% (62), with nine in ten within about 6 and 4%, but one soft polar mode was 30% too low."}, "notes": ["The force constants are from frozen waves at 6 distinct wavevectors, on a superlattice that is at least 13 Å across.", "The LO–TO splitting is from Born charges and ε∞ found by perturbation theory with r²SCAN.", "The sums over the modes are given whether or not the crystal survives to each temperature, and leave out anharmonicity and thermal expansion.", "An instability between the calculated wavevectors could be missed, as could a weak one to a uniform strain.", "The Debye temperature is that of a Debye spectrum with the same mean frequency, and can lie far from the usual one, which rests on the sound waves.", "The dispersion's lines are in the reciprocal axes of the conventional cell, and run from Γ up to the wave that doubles the primitive cell. A point with * is interpolated, which is least sure for the lowest branches, and can make a real mode imaginary. At ζ = 0 the longitudinal modes have their shift for that direction.", "The values leave out spin–orbit coupling."], "values": {"has_imaginary_modes": false, "highest_frequency_cm-1": 143, "optical_frequencies_at_gamma_cm-1": [29, 32, 35, 36, 49, 49, 51, 51, 52, 54, 54, 54, 56, 59, 60, 60, 61, 63, 63, 63, 67, 69, 70, 70, 70, 71, 72, 72, 75, 77, 77, 82, 82, 82, 82, 82, 85, 85, 85, 85, 88, 89, 92, 99, 99, 102, 104, 104, 104, 108, 108, 108, 109, 140, 142, 142, 143], "frequencies_at_zone_boundary_cm-1": {"Z": [17, 17, 18, 18, 29, 29, 44, 44, 46, 46, 51, 51, 52, 52, 58, 58, 60, 60, 62, 62, 66, 66, 68, 68, 68, 68, 69, 69, 73, 73, 74, 74, 76, 76, 81, 81, 82, 82, 83, 83, 85, 85, 86, 86, 95, 95, 102, 102, 104, 104, 104, 104, 109, 109, 109, 109, 141, 141, 143, 143], "X": [33, 33, 38, 38, 40, 40, 43, 43, 46, 46, 49, 49, 51, 51, 52, 52, 63, 63, 65, 65, 67, 67, 68, 68, 71, 71, 73, 73, 74, 74, 77, 77, 78, 78, 79, 79, 80, 80, 83, 83, 86, 86, 88, 88, 90, 90, 97, 97, 102, 102, 106, 106, 108, 108, 110, 110, 141, 141, 142, 142], "R": [34, 34, 35, 35, 41, 41, 44, 44, 46, 46, 47, 47, 51, 51, 53, 53, 63, 63, 64, 64, 68, 68, 70, 70, 71, 71, 72, 72, 74, 74, 77, 77, 77, 77, 78, 78, 81, 81, 82, 82, 85, 85, 88, 88, 91, 91, 97, 97, 102, 102, 107, 107, 107, 107, 110, 110, 141, 141, 142, 142], "M": [43, 43, 43, 43, 49, 49, 51, 51, 51, 51, 53, 53, 57, 57, 57, 57, 59, 59, 60, 60, 64, 64, 65, 65, 67, 67, 68, 68, 72, 72, 74, 74, 80, 80, 80, 80, 81, 81, 83, 83, 90, 90, 91, 91, 94, 94, 100, 100, 100, 100, 102, 102, 107, 107, 109, 109, 141, 141, 141, 141], "A": [43, 43, 43, 43, 50, 50, 50, 50, 52, 52, 52, 52, 56, 56, 56, 56, 61, 61, 61, 61, 64, 64, 64, 64, 67, 67, 67, 67, 74, 74, 74, 74, 79, 79, 79, 79, 82, 82, 82, 82, 90, 90, 90, 90, 98, 98, 98, 98, 101, 101, 101, 101, 108, 108, 108, 108, 141, 141, 141, 141]}, "dispersion_cm-1": {"(ζ, 0, 0)": {"ζ = 0": [0, 0, 0, 29, 32, 35, 35, 49, 49, 51, 52, 53, 54, 54, 54, 56, 59, 60, 60, 61, 63, 63, 63, 67, 69, 70, 70, 70, 71, 72, 72, 75, 77, 81, 82, 82, 82, 82, 83, 85, 85, 85, 87, 88, 89, 92, 99, 100, 102, 104, 105, 106, 108, 108, 109, 115, 140, 142, 142, 143], "ζ = 1/4*": [18, 23, 33, 35, 35, 37, 37, 44, 44, 47, 50, 51, 53, 55, 58, 59, 59, 60, 61, 63, 65, 65, 66, 67, 68, 71, 72, 72, 73, 74, 75, 77, 77, 78, 79, 81, 81, 83, 83, 84, 84, 85, 87, 90, 90, 93, 95, 96, 103, 105, 105, 106, 107, 107, 109, 115, 140, 141, 142, 143], "ζ = 1/2": [33, 33, 38, 38, 40, 40, 43, 43, 46, 46, 49, 49, 51, 51, 52, 52, 63, 63, 65, 65, 67, 67, 68, 68, 71, 71, 73, 73, 74, 74, 77, 77, 78, 78, 79, 79, 80, 80, 83, 83, 86, 86, 88, 88, 90, 90, 97, 97, 102, 102, 106, 106, 108, 108, 110, 110, 141, 141, 142, 142]}, "(ζ, ζ, 0)": {"ζ = 0": [0, 0, 0, 29, 32, 35, 35, 49, 49, 51, 52, 53, 54, 54, 54, 56, 59, 60, 60, 61, 63, 63, 63, 67, 69, 70, 70, 70, 71, 72, 72, 75, 77, 81, 82, 82, 82, 82, 83, 85, 85, 85, 87, 88, 89, 92, 99, 100, 102, 104, 105, 106, 108, 108, 109, 115, 140, 142, 142, 143], "ζ = 1/4*": [28, 30, 36, 38, 41, 42, 43, 46, 47, 47, 52, 52, 55, 55, 56, 57, 59, 62, 63, 64, 65, 65, 66, 68, 68, 69, 70, 72, 73, 74, 76, 76, 77, 78, 78, 79, 80, 80, 83, 83, 84, 85, 86, 91, 93, 93, 96, 96, 103, 104, 104, 106, 108, 108, 111, 111, 141, 141, 142, 143], "ζ = 1/2": [43, 43, 43, 43, 49, 49, 51, 51, 51, 51, 53, 53, 57, 57, 57, 57, 59, 59, 60, 60, 64, 64, 65, 65, 67, 67, 68, 68, 72, 72, 74, 74, 80, 80, 80, 80, 81, 81, 83, 83, 90, 90, 91, 91, 94, 94, 100, 100, 100, 100, 102, 102, 107, 107, 109, 109, 141, 141, 141, 141]}, "(0, 0, ζ)": {"ζ = 0": [0, 0, 0, 29, 32, 35, 35, 49, 49, 51, 51, 52, 54, 54, 55, 56, 59, 60, 60, 61, 63, 63, 63, 67, 70, 70, 70, 70, 71, 72, 72, 75, 77, 77, 82, 82, 82, 82, 83, 85, 85, 85, 86, 88, 89, 99, 99, 102, 104, 105, 105, 105, 108, 108, 109, 109, 140, 142, 142, 143], "ζ = 1/4*": [9, 9, 15, 25, 26, 39, 40, 42, 47, 49, 51, 52, 52, 53, 57, 58, 58, 61, 62, 62, 64, 64, 65, 67, 69, 69, 70, 70, 71, 72, 73, 75, 76, 79, 80, 81, 82, 82, 82, 84, 85, 85, 86, 86, 92, 97, 101, 103, 104, 104, 104, 105, 108, 108, 109, 109, 140, 141, 142, 143], "ζ = 1/2": [17, 17, 18, 18, 29, 29, 44, 44, 46, 46, 51, 51, 52, 52, 58, 58, 60, 60, 62, 62, 66, 66, 68, 68, 68, 68, 69, 69, 73, 73, 74, 74, 76, 76, 81, 81, 82, 82, 83, 83, 85, 85, 86, 86, 95, 95, 102, 102, 104, 104, 104, 104, 109, 109, 109, 109, 141, 141, 143, 143]}}, "density_of_states": {"bin_width_cm-1": 10, "percent_of_modes": [0, 0, 2, 5, 10, 12, 14, 17, 13, 7, 12, 2, 0, 0, 7]}, "mean_frequency_cm-1": 77, "mean_frequency_by_element_cm-1": {"Ba": 70, "Sn": 87}, "debye_temperature_of_the_mean_frequency_K": 147, "widest_gap_cm-1": 25, "branch_groups": [{"branches": 56, "range_cm-1": [0, 115], "kinetic_energy_percent": {"Ba": 64, "Sn": 36}}, {"branches": 4, "range_cm-1": [140, 143], "kinetic_energy_percent": {"Sn": 93}}], "zero_point_energy_meV_per_atom": 14.2, "vibrational_free_energy_meV_per_atom": {"50 K": 12, "100 K": 2, "200 K": -34, "298 K": -82, "600 K": -273, "1000 K": -588}, "vibrational_entropy_J_per_K_mol_atoms": {"50 K": 11.7, "100 K": 25.6, "200 K": 41.9, "298 K": 51.6, "600 K": 69.0, "1000 K": 81.7}, "isochoric_heat_capacity_J_per_K_mol_atoms": {"50 K": 16.9, "100 K": 22.4, "200 K": 24.2, "298 K": 24.6, "600 K": 24.9, "1000 K": 24.9}, "isochoric_specific_heat_at_298_K_J_per_g_K": 0.19, "mean_on_site_force_constant_N_per_m": {"Ba": 44, "Sn": 59}, "rms_displacement_along_one_axis_at_298_K_Å": {"Ba": 0.13, "Sn": 0.116}, "rms_displacement_along_one_axis_at_0_K_Å": {"Ba": 0.045, "Sn": 0.043}, "rms_displacement_by_axis_at_298_K_Å": {"Ba": {"c": 0.126, "perpendicular to c": 0.133}, "Sn": {"c": 0.112, "perpendicular to c": 0.118}}}, "structure": {"cell": {"a": 6.68, "c": 18.021}, "sites": [["Ba", "4a", 0.1765, 0.1765, 0], ["Ba", "8b", 0.0834, 0.3411, 0.386], ["Sn", "8b", 0.0851, 0.1723, 0.7974]], "relaxed_in": "r²SCAN", "starting_structure": "a calculated one from the Materials Project"}, "ground_state": {"method": "r²SCAN", "program": "dft", "energy_above_hull_meV_per_atom": 0, "magnetic_order": "none"}, "notes_on_the_results": {"notes": ["The optical frequencies at Γ are without the shift of the longitudinal modes, which takes none above the highest.", "The zone's boundary is listed only where a wave doubles the cell. The softest mode there has 65% of its kinetic energy on Ba and 35% on Sn, and moves the atoms mostly perpendicular to c.", "The remaining notes are on the crystal's structure and ground state.", "At its size, the gap in r²SCAN is typically 20 to 40% too narrow, by our tests, and can be under half the real one."]}, "run_times": {"this_property": ["r²SCAN single point, 71 runs: from 33 s (20 atoms, 128 k-points) to 3.0 min (40 atoms, 64 k-points) on 16 vCPUs (AMD EPYC), summing to 2.4 h.", "r²SCAN DFPT permittivity and Born charges with their ground state (20 atoms, 50 k-points, further k-points of its own for the field's response): 5.7 min on 16 vCPUs (AMD EPYC).", "phonopy, phonon spectrum and thermal properties from given force constants (20 atoms): 3 s on 4 vCPUs (AMD EPYC).", "phonopy, phonon density of states from given force constants (20 atoms): 2 s on 4 vCPUs (AMD EPYC).", "phonopy, phonon dispersion from given force constants (20 atoms): 2 s on 4 vCPUs (AMD EPYC).", "Together these used 41 vCPU-hours."]}}